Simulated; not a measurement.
{"formula": "LaS", "space_group": "Fm-3m", "property": "a calculation that gave no result", "of": "relaxed structure and ground state", "method": {"name": "HSE06", "program": "VASP 6.6.1", "in_general": "The crystal is relaxed with density functional theory in VASP, a plane-wave PAW code, using HSE06, a hybrid functional with a quarter of exact exchange at short range, with spin. DFT starts from a learned potential's guess (PET-MAD or PET-OMat) where that lies near the starting structure, and from the starting structure too where the guess goes far. A few collinear magnetic orders are tried wherever a moment survives, and the relaxation keeps the starting symmetry unless such an order lowers it. All this is at 0 K, for perfectly ordered crystals, without zero-point energy, spin–orbit coupling, a Hubbard U or long-range dispersion forces. VASP gives the energies, forces and stresses, and our own optimiser moves the atoms and the cell, with the stress corrected for the finite cutoff."}, "notes": ["Its times may leave out other runs that it had begun."], "structure": {"relaxed_in": null, "starting_structure": "a measured one from the Crystallography Open Database", "before_relaxation": {"space_group": "Fm-3m", "cell": {"a": 5.854}, "sites": [["La", "4a", 0, 0, 0], ["S", "4b", 0.5, 0.5, 0.5]]}}, "notes_on_the_results": {"notes": ["The electrons did not reach self-consistency."]}, "run_times": {"this_calculation": ["The learned potential PET-OMat, finite-difference Hessian to precondition DFT's relaxation, 4 runs (2 atoms): 7 to 11 s each on 4 vCPUs (AMD EPYC), summing to 38 s.", "Our DFT code, r²SCAN+U single point, 8 runs: from 2 s (2 atoms, 10×10×10 k-mesh, light settings) to 15 s (2 atoms, 10×10×10 k-mesh, spin-polarised, light settings) on 4 vCPUs (AMD EPYC), summing to 51 s."]}}